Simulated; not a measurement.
{"formula": "K2Ba2NpO6", "space_group": "C2/m", "property": "magnetic ground state among collinear orders", "method": {"name": "r²SCAN", "program": "dft", "known_error": "On compounds of Ce, Yb and the actinides in our tests, it told rightly whether a magnet has a net moment or is an antiferromagnet in 29 of 41, and gave moments to 30 of 43 that have no magnetic order."}, "notes": ["The moments are spins alone, and a site's is that within a sphere whose radius is about 0.4 of its atom's shortest bond.", "A label such as O1 counts that element's sites, in the structure's order.", "The values with spin–orbit coupling rest on a further run, with no atom moved and the spins started along c. All the others leave it out. A small change in an actinide's spin doesn't show that the coupling matters little.", "A partly filled 5f shell has several states in r²SCAN, and a calculation can end in one that is up to 0.1 eV per atom above the lowest, with another gap and another ranking of the magnetic orders.", "The moments on neptunium are the spins alone, without the orbital moment, which opposes the spin and is usually as large or larger. The real moments on neptunium, and their order, may be quite different, or they may vanish.", "r²SCAN puts the filled 5f levels of neptunium too high and the empty ones too low, so the real gap may be much wider than r²SCAN's, as it was by 1.5 to 2 eV in our tests of three dioxides.", "With spin–orbit coupling a gap in r²SCAN is usually too narrow, so it needn't be nearer the real one than the gap without."], "caution": "Some of these results are doubtful; see the notes after them.", "structure": {"cell": {"a": 6.674, "b": 11.093, "c": 6.562, "beta": 106.12}, "sites": [["K", "4g", 0, 0.1551, 0], ["Ba", "4h", 0, 0.3385, 0.5], ["Np", "2c", 0, 0, 0.5], ["O", "4i", 0.1998, 0, 0.3098], ["O", "8j", 0.1802, 0.1392, 0.6761]], "relaxed_in": "r²SCAN", "starting_structure": "a calculated one from the Alexandria database"}, "values": {"magnetic_order": "ferromagnetic", "kind_of_order_is_decided_in_this_method": false, "net_moment_μB_per_formula_unit": 1.0, "magnetisation_T": 0.05, "site_moments_μB": {"Np": 1.03, "O1": -0.04, "O2": -0.04}, "with_spin_orbit": {"sizes_of_spin_moments_μB": {"Np": 0.95}, "net_spin_moment_μB_per_formula_unit": 0.95}, "without_it_on_the_same_k_points": {"sizes_of_spin_moments_μB": {"Np": 1.03}, "net_spin_moment_μB_per_formula_unit": 1.0}, "list_of_orders": [{"order": "parallel spins", "energy_meV_per_magnetic_atom": 0}, {"order": "spins opposed in none of the Np–Np pairs at 6.47 Å and all at 6.56 Å", "energy_meV_per_magnetic_atom": 0.0}, {"order": "spins opposed in half of the Np–Np pairs at 6.47 Å and all at 6.56 Å", "energy_meV_per_magnetic_atom": 0.1}, {"order": "spins opposed in all of the Np–Np pairs at 6.47 Å and none at 6.56 Å", "energy_meV_per_magnetic_atom": 0.1}]}, "ground_state": {"method": "r²SCAN", "program": "dft", "energy_above_hull_meV_per_atom": 46}, "notes_on_the_results": {"notes": ["By their coarse meshes of k-points, the list's energies can be several meV off.", "The lowest orders that were compared lie within 1 meV per magnetic atom of each other, so in this method the crystal would order only below about 10 K, if at all, unless other pairs of spins couple more strongly.", "The magnetic order is undecided, since the lowest states are too close to rank with confidence. One of them has opposed spins and no net moment, and the values are for another.", "This is the lowest state found from seven collinear starts. The list's distances and energies, per Np, are from rougher runs with fewer k-points, on the structure relaxed from parallel spins. With the full k-points, and relaxed only where that promised a gain, the best other state lies within 0.1 meV per Np of it. The list leaves out further states, from +0.1 up."]}}